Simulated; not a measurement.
{"formula": "Rb2K2BeP2", "space_group": "R-3m", "property": "electric field gradients and quadrupole couplings", "method": {"name": "r²SCAN+rVV10", "program": "dft", "known_error": "In our tests on 74 crystals, 83 quadrupole couplings of various elements lay typically 10% from the measured ones, and within 25% four times in five, though small ones can be far off."}, "notes": ["The gradients are for atoms at rest. Vzz is the tensor's principal value of largest size. A coupling is the size of eQVzz/h, for the isotope's tabulated quadrupole moment Q (Stone, IAEA, INDC(NDS)-0833, 2021).", "The remaining notes are on the crystal's structure and ground state.", "The gap in r²SCAN+rVV10 is typically 20 to 30% too narrow, by our tests."], "structure": {"cell": {"a": 5.596, "c": 26.03}, "sites": [["Rb", "6c", 0, 0, 0.208], ["K", "6c", 0, 0, 0.3735], ["Be", "3a", 0, 0, 0], ["P", "6c", 0, 0, 0.0762]], "relaxed_in": "r²SCAN+rVV10", "starting_structure": "a calculated one, made by putting other elements into a structure from the Materials Project or the Crystallography Open Database and relaxing it with the learned potential PET-OMat"}, "values": {"sites": {"Rb": {"Vzz_1e21_V_per_m2": -0.47, "asymmetry": 0.0, "isotope": "87Rb", "quadrupole_coupling_size_MHz": 1.53, "highest_NQR_line_MHz": 0.764}, "K": {"Vzz_1e21_V_per_m2": 2.97, "asymmetry": 0.0, "Vzz_axis": "along c", "isotope": "39K", "quadrupole_coupling_size_MHz": 4.34, "highest_NQR_line_MHz": 2.17}, "Be": {"Vzz_1e21_V_per_m2": -1.26, "asymmetry": 0.0, "isotope": "9Be", "quadrupole_coupling_size_MHz": 1.61, "highest_NQR_line_MHz": 0.805}, "P": {"Vzz_1e21_V_per_m2": -2.08, "asymmetry": 0.0}}}, "ground_state": {"method": "r²SCAN+rVV10", "program": "dft", "energy_above_hull_meV_per_atom": 1, "magnetic_order": "none"}, "run_times": {"this_property": ["r²SCAN+rVV10 single point with electric field gradients (7 atoms, 196 k-points): 12 s on 4 vCPUs (Intel Xeon)."]}}